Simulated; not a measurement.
{"material": "amorphous Si₀.₇Mg₀.₃O₁.₇ on 4H-SiC", "family": "amorphous insulators on GaN and silicon carbide", "design": {"channel": "4H-SiC", "host": "Si", "guest": "Mg", "share": 0.3, "nitrogen": 0}, "what": "one periodic stack of amorphous Si₀.₇Mg₀.₃O₁.₇ and 4H-SiC(0001), with two interfaces", "formula": "Mg12C120H24O80Si148", "method": "Quenched from the melt with the learned potential PET-MAD, and partly relaxed in r²SCAN with the channel's inner planes held. The barriers use this stack's line-up, HSE06 edges for the channel, and dielectric-dependent PBE0 edges for the vibrating glass. The channel is two mirrored halves, whose backs are capped with hydrogen and face each other across a gap.", "check_against_measurements": {"summary": "Barriers for holes were compared with 18 photoemission values from three groups, mostly of simple oxides on GaN. A change of insulator within one group's values was 0.63 eV off, against 1.03 eV for predicting no change, but among the metal oxides alone it was hardly better than predicting no change. Barriers for electrons failed the same check (1.6 eV off, no better than no change), and oxynitrides, the interface's own dipole and the other properties are unchecked.", "properties": {"barrier for holes": {"bar": "missed, with an error in a change of 0.63 eV, where 0.5 was allowed and predicting no change gives 1.03", "least_change_taken_as_resolved": "0.65 eV"}}, "failed": {"barrier for electrons": "an error in a change of 1.63 eV, against a bar of 0.50 and 1.60 for predicting no change"}}, "known_limit": "Against 12 measured cases on GaN and SiC, ten of this method's conduction edges were within about 0.8 eV, as often high as low. MgO's was about 3 eV too low, and that of an oxide of Al and Ti 1.5 eV too high. So a change in the barrier for electrons between insulators was no better than predicting none.", "caveats": ["By our own rule, a cell is partly crystallised if its cations' strongest Bragg peak is over half a perfect crystal's. Glassy ones have 0.15 to 0.4 of it, and some lie between.", "The hybrid's gaps of these glasses can miss those of real films by about 2 eV either way. Silica's is 9.9 eV against a measured 8.9 (Afanas'ev and Stesmans, 2000), and MgO's barriers on GaN are 2.3 eV for holes and 0.1 for electrons, against a measured 1.2 and 2.8 (Supardan and colleagues, 2019)."], "against_photoemission": "This very pair wasn't compared. In the check's SiO₂ on 4H-SiC, the insulator's conduction edge over the channel's valence edge is 0.13 eV above one group's measured value, and the barrier for holes is 0.88 eV above one group's measured value. This design may miss by another amount.", "quench_ps": 13.8, "partly_crystallised": false, "strongest_bragg_peak_of_the_cations": 0.405, "barriers_ev": {"electrons": 3.441, "holes": 1.866}, "r2scan_gap_at_one_k_point_ev": 1.221, "largest_force_left_ev_angstrom": 0.039, "structure_from_learned_potential": {"lattice_angstrom": [[9.228, 5.328, 0.0], [-9.228, 5.328, 0.0], [0.0, 0.0, 46.21]], "sites_fractional": [["Si", 0.999, 0.5106, 0.593], ["Si", 0.1677, 0.8382, 0.5942], ["Si", 0.0065, 0.0246, 0.5952], ["Si", 0.1698, 0.3512, 0.5943], ["Si", 0.3408, 0.6812, 0.5905], ["Si", 0.3373, 0.1763, 0.594], ["Si", 0.5022, 0.5079, 0.5846], ["Si", 0.6711, 0.8468, 0.5934], ["Si", 0.5039, 0.0163, 0.5938], ["Si", 0.6708, 0.3427, 0.5917], ["Si", 0.8356, 0.683, 0.5947], ["Si", 0.8314, 0.1772, 0.5929], ["C", 0.1681, 0.6734, 0.5791], ["C", 0.3321, 0.0064, 0.5803], ["C", 0.1742, 0.1837, 0.5808], ["C", 0.3364, 0.51, 0.5784], ["C", 0.5063, 0.8488, 0.5798], ["C", 0.5022, 0.3407, 0.5786], ["C", 0.6685, 0.6767, 0.5795], ["C", 0.8366, 0.0104, 0.5796], ["C", 0.6668, 0.1763, 0.5778], ["C", 0.8346, 0.5136, 0.5801], ["C", 0.0036, 0.848, 0.5817], ["C", 0.0022, 0.3444, 0.5798], ["Si", 0.1664, 0.6677, 0.5384], ["Si", 0.3326, 0.0006, 0.5391], ["Si", 0.1675, 0.1692, 0.5392], ["Si", 0.3327, 0.5006, 0.5373], ["Si", 0.5017, 0.8374, 0.5386], ["Si", 0.5, 0.3332, 0.5375], ["Si", 0.668, 0.6689, 0.5377], ["Si", 0.8341, 0.0019, 0.5389], ["Si", 0.6666, 0.1677, 0.5381], ["Si", 0.8339, 0.5024, 0.5387], ["Si", 0.001, 0.8365, 0.5396], ["Si", 0.0002, 0.335, 0.5389], ["C", 0.1667, 0.5, 0.525], ["C", 0.3333, 0.8333, 0.525], ["C", 0.1667, 1.0, 0.525], ["C", 0.3333, 0.3333, 0.525], ["C", 0.5, 0.6667, 0.525], ["C", 0.5, 0.1667, 0.525], ["C", 0.6667, 0.5, 0.525], ["C", 0.8333, 0.8333, 0.525], ["C", 0.6667, 1.0, 0.525], ["C", 0.8333, 0.3333, 0.525], ["C", 0.0, 0.6667, 0.525], ["C", 0.0, 0.1667, 0.525], ["Si", 0.1667, 0.5, 0.4841], ["Si", 0.3333, 0.8333, 0.4841], ["Si", 0.1667, 1.0, 0.4841], ["Si", 0.3333, 0.3333, 0.4841], ["Si", 0.5, 0.6667, 0.4841], ["Si", 0.5, 0.1667, 0.4841], ["Si", 0.6667, 0.5, 0.4841], ["Si", 0.8333, 0.8333, 0.4841], ["Si", 0.6667, 1.0, 0.4841], ["Si", 0.8333, 0.3333, 0.4841], ["Si", 0.0, 0.6667, 0.4841], ["Si", 0.0, 0.1667, 0.4841], ["C", 0.1667, 0.6667, 0.4704], ["C", 0.3333, 0.0, 0.4704], ["C", 0.1667, 0.1667, 0.4704], ["C", 0.3333, 0.5, 0.4704], ["C", 0.5, 0.8333, 0.4704], ["C", 0.5, 0.3333, 0.4704], ["C", 0.6667, 0.6667, 0.4704], ["C", 0.8333, 0.0, 0.4704], ["C", 0.6667, 0.1667, 0.4704], ["C", 0.8333, 0.5, 0.4704], ["C", 0.0, 0.8333, 0.4704], ["C", 0.0, 0.3333, 0.4704], ["Si", 0.1667, 0.6667, 0.4296], ["Si", 0.3333, 0.0, 0.4296], ["Si", 0.1667, 0.1667, 0.4296], ["Si", 0.3333, 0.5, 0.4296], ["Si", 0.5, 0.8333, 0.4296], ["Si", 0.5, 0.3333, 0.4296], ["Si", 0.6667, 0.6667, 0.4296], ["Si", 0.8333, 0.0, 0.4296], ["Si", 0.6667, 0.1667, 0.4296], ["Si", 0.8333, 0.5, 0.4296], ["Si", 0.0, 0.8333, 0.4296], ["Si", 0.0, 0.3333, 0.4296], ["C", 1.0, 0.5, 0.4161], ["C", 0.1667, 0.8333, 0.4161], ["C", 0.0, 0.0, 0.4161], ["C", 0.1667, 0.3333, 0.4161], ["C", 0.3333, 0.6667, 0.4161], ["C", 0.3333, 0.1667, 0.4161], ["C", 0.5, 0.5, 0.4161], ["C", 0.6667, 0.8333, 0.4161], ["C", 0.5, 1.0, 0.4161], ["C", 0.6667, 0.3333, 0.4161], ["C", 0.8333, 0.6667, 0.4161], ["C", 0.8333, 0.1667, 0.4161], ["Si", 1.0, 0.5, 0.3751], ["Si", 0.1667, 0.8333, 0.3751], ["Si", 0.0, 0.0, 0.3751], ["Si", 0.1667, 0.3333, 0.3751], ["Si", 0.3333, 0.6667, 0.3751], ["Si", 0.3333, 0.1667, 0.3751], ["Si", 0.5, 0.5, 0.3751], ["Si", 0.6667, 0.8333, 0.3751], ["Si", 0.5, 1.0, 0.3751], ["Si", 0.6667, 0.3333, 0.3751], ["Si", 0.8333, 0.6667, 0.3751], ["Si", 0.8333, 0.1667, 0.3751], ["C", 0.1667, 0.6667, 0.3614], ["C", 0.3333, 0.0, 0.3614], ["C", 0.1667, 0.1667, 0.3614], ["C", 0.3333, 0.5, 0.3614], ["C", 0.5, 0.8333, 0.3614], ["C", 0.5, 0.3333, 0.3614], ["C", 0.6667, 0.6667, 0.3614], ["C", 0.8333, 0.0, 0.3614], ["C", 0.6667, 0.1667, 0.3614], ["C", 0.8333, 0.5, 0.3614], ["C", 0.0, 0.8333, 0.3614], ["C", 0.0, 0.3333, 0.3614], ["H", 0.1667, 0.6667, 0.3383], ["H", 0.3333, 0.0, 0.3383], ["H", 0.1667, 0.1667, 0.3383], ["H", 0.3333, 0.5, 0.3383], ["H", 0.5, 0.8333, 0.3383], ["H", 0.5, 0.3333, 0.3383], ["H", 0.6667, 0.6667, 0.3383], ["H", 0.8333, 0.0, 0.3383], ["H", 0.6667, 0.1667, 0.3383], ["H", 0.8333, 0.5, 0.3383], ["H", 0.0, 0.8333, 0.3383], ["H", 0.0, 0.3333, 0.3383], ["Si", 0.996, 0.5008, 0.998], ["Si", 0.1709, 0.8374, 0.9983], ["Si", 0.9962, 0.9934, 0.0016], ["Si", 0.1594, 0.3239, 0.0001], ["Si", 0.3274, 0.663, 0.9984], ["Si", 0.3312, 0.1623, 0.9995], ["Si", 0.4988, 0.4921, 0.0027], ["Si", 0.6583, 0.8212, 0.9992], ["Si", 0.4987, 0.9957, 0.9993], ["Si", 0.6674, 0.3243, 0.9986], ["Si", 0.8264, 0.6613, 0.0011], ["Si", 0.8325, 0.1612, 0.0018], ["C", 0.1635, 0.6658, 0.0123], ["C", 0.3331, 0.9988, 0.0139], ["C", 0.1629, 0.1614, 0.014], ["C", 0.3284, 0.4934, 0.012], ["C", 0.4961, 0.8264, 0.0127], ["C", 0.5002, 0.3263, 0.0135], ["C", 0.6627, 0.6613, 0.0151], ["C", 0.8274, 0.9905, 0.0136], ["C", 0.6668, 0.1618, 0.0138], ["C", 0.8293, 0.496, 0.0128], ["C", 0.9976, 0.8278, 0.0127], ["C", 0.9989, 0.3339, 0.0131], ["Si", 0.1663, 0.667, 0.0538], ["Si", 0.3333, 0.9997, 0.0543], ["Si", 0.1662, 0.1658, 0.0548], ["Si", 0.3319, 0.499, 0.0542], ["Si", 0.4992, 0.8321, 0.054], ["Si", 0.5005, 0.3315, 0.0545], ["Si", 0.6662, 0.6662, 0.0553], ["Si", 0.8316, 0.9978, 0.0547], ["Si", 0.6664, 0.166, 0.0545], ["Si", 0.8326, 0.4991, 0.0542], ["Si", 0.0, 0.8324, 0.0544], ["Si", 0.0002, 0.3343, 0.0544], ["C", 0.1667, 0.5, 0.068], ["C", 0.3333, 0.8333, 0.068], ["C", 0.1667, 1.0, 0.068], ["C", 0.3333, 0.3333, 0.068], ["C", 0.5, 0.6667, 0.068], ["C", 0.5, 0.1667, 0.068], ["C", 0.6667, 0.5, 0.068], ["C", 0.8333, 0.8333, 0.068], ["C", 0.6667, 1.0, 0.068], ["C", 0.8333, 0.3333, 0.068], ["C", 0.0, 0.6667, 0.068], ["C", 0.0, 0.1667, 0.068], ["Si", 0.1667, 0.5, 0.109], ["Si", 0.3333, 0.8333, 0.109], ["Si", 0.1667, 1.0, 0.109], ["Si", 0.3333, 0.3333, 0.109], ["Si", 0.5, 0.6667, 0.109], ["Si", 0.5, 0.1667, 0.109], ["Si", 0.6667, 0.5, 0.109], ["Si", 0.8333, 0.8333, 0.109], ["Si", 0.6667, 1.0, 0.109], ["Si", 0.8333, 0.3333, 0.109], ["Si", 0.0, 0.6667, 0.109], ["Si", 0.0, 0.1667, 0.109], ["C", 0.1667, 0.6667, 0.1226], ["C", 0.3333, 0.0, 0.1226], ["C", 0.1667, 0.1667, 0.1226], ["C", 0.3333, 0.5, 0.1226], ["C", 0.5, 0.8333, 0.1226], ["C", 0.5, 0.3333, 0.1226], ["C", 0.6667, 0.6667, 0.1226], ["C", 0.8333, 0.0, 0.1226], ["C", 0.6667, 0.1667, 0.1226], ["C", 0.8333, 0.5, 0.1226], ["C", 0.0, 0.8333, 0.1226], ["C", 0.0, 0.3333, 0.1226], ["Si", 0.1667, 0.6667, 0.1635], ["Si", 0.3333, 0.0, 0.1635], ["Si", 0.1667, 0.1667, 0.1635], ["Si", 0.3333, 0.5, 0.1635], ["Si", 0.5, 0.8333, 0.1635], ["Si", 0.5, 0.3333, 0.1635], ["Si", 0.6667, 0.6667, 0.1635], ["Si", 0.8333, 0.0, 0.1635], ["Si", 0.6667, 0.1667, 0.1635], ["Si", 0.8333, 0.5, 0.1635], ["Si", 0.0, 0.8333, 0.1635], ["Si", 0.0, 0.3333, 0.1635], ["C", 1.0, 0.5, 0.177], ["C", 0.1667, 0.8333, 0.177], ["C", 0.0, 0.0, 0.177], ["C", 0.1667, 0.3333, 0.177], ["C", 0.3333, 0.6667, 0.177], ["C", 0.3333, 0.1667, 0.177], ["C", 0.5, 0.5, 0.177], ["C", 0.6667, 0.8333, 0.177], ["C", 0.5, 1.0, 0.177], ["C", 0.6667, 0.3333, 0.177], ["C", 0.8333, 0.6667, 0.177], ["C", 0.8333, 0.1667, 0.177], ["Si", 1.0, 0.5, 0.2179], ["Si", 0.1667, 0.8333, 0.2179], ["Si", 0.0, 0.0, 0.2179], ["Si", 0.1667, 0.3333, 0.2179], ["Si", 0.3333, 0.6667, 0.2179], ["Si", 0.3333, 0.1667, 0.2179], ["Si", 0.5, 0.5, 0.2179], ["Si", 0.6667, 0.8333, 0.2179], ["Si", 0.5, 1.0, 0.2179], ["Si", 0.6667, 0.3333, 0.2179], ["Si", 0.8333, 0.6667, 0.2179], ["Si", 0.8333, 0.1667, 0.2179], ["C", 0.1667, 0.6667, 0.2316], ["C", 0.3333, 0.0, 0.2316], ["C", 0.1667, 0.1667, 0.2316], ["C", 0.3333, 0.5, 0.2316], ["C", 0.5, 0.8333, 0.2316], ["C", 0.5, 0.3333, 0.2316], ["C", 0.6667, 0.6667, 0.2316], ["C", 0.8333, 0.0, 0.2316], ["C", 0.6667, 0.1667, 0.2316], ["C", 0.8333, 0.5, 0.2316], ["C", 0.0, 0.8333, 0.2316], ["C", 0.0, 0.3333, 0.2316], ["H", 0.1667, 0.6667, 0.2548], ["H", 0.3333, 0.0, 0.2548], ["H", 0.1667, 0.1667, 0.2548], ["H", 0.3333, 0.5, 0.2548], ["H", 0.5, 0.8333, 0.2548], ["H", 0.5, 0.3333, 0.2548], ["H", 0.6667, 0.6667, 0.2548], ["H", 0.8333, 0.0, 0.2548], ["H", 0.6667, 0.1667, 0.2548], ["H", 0.8333, 0.5, 0.2548], ["H", 0.0, 0.8333, 0.2548], ["H", 0.0, 0.3333, 0.2548], ["O", 0.8215, 0.1864, 0.6265], ["O", 0.6629, 0.0667, 0.8178], ["O", 0.2217, 0.3867, 0.7155], ["Si", 0.083, 0.6683, 0.6512], ["O", 0.9388, 0.4324, 0.8298], ["O", 0.1327, 0.547, 0.9176], ["Si", 0.769, 0.7923, 0.6512], ["Si", 0.6813, 0.2537, 0.9307], ["O", 0.0061, 0.7044, 0.6771], ["Si", 0.5153, 0.1931, 0.6434], ["Si", 0.1717, 0.213, 0.7142], ["O", 0.6857, 0.3165, 0.9636], ["Mg", 0.3683, 0.0275, 0.9428], ["Mg", 0.9522, 0.2909, 0.7179], ["O", 0.9826, 0.5049, 0.963], ["O", 0.7519, 0.2222, 0.7243], ["O", 0.1508, 0.9859, 0.8236], ["Si", 0.6476, 0.6379, 0.9506], ["Si", 0.3383, 0.5168, 0.7363], ["Si", 0.9795, 0.0654, 0.7658], ["O", 0.37, 0.1904, 0.6288], ["O", 0.6428, 0.5161, 0.7715], ["O", 0.9775, 0.6775, 0.9184], ["Mg", 0.3355, 0.3351, 0.9426], ["O", 0.3773, 0.9578, 0.8276], ["Si", 0.2399, 0.1291, 0.8042], ["O", 0.1757, 0.8632, 0.9635], ["O", 0.2888, 0.64, 0.7414], ["O", 0.6816, 0.8393, 0.6282], ["O", 0.3684, 0.3249, 0.9023], ["O", 0.3385, 0.1108, 0.7798], ["Si", 0.4778, 0.5013, 0.8959], ["O", 0.5025, 0.8099, 0.6939], ["Mg", 0.6715, 0.346, 0.7069], ["O", 0.7366, 0.3081, 0.7782], ["O", 0.8296, 0.7078, 0.6298], ["O", 0.6303, 0.5886, 0.9176], ["O", 0.4938, 0.5878, 0.7198], ["O", 0.8807, 0.59, 0.7971], ["O", 0.1464, 0.1467, 0.6819], ["O", 0.8606, 0.0997, 0.7796], ["O", 0.505, 0.0455, 0.6286], ["O", 0.6593, 0.6813, 0.6745], ["O", 0.8597, 0.1582, 0.9671], ["O", 0.6297, 0.3864, 0.8199], ["Si", 0.9799, 0.5375, 0.9278], ["Si", 0.5149, 0.6706, 0.6888], ["Mg", 0.4303, 0.867, 0.7273], ["O", 0.1781, 0.6034, 0.666], ["O", 0.7017, 0.9031, 0.8989], ["O", 0.3666, 0.5223, 0.9239], ["Si", 0.8041, 0.0808, 0.9004], ["O", 0.9858, 0.5247, 0.6289], ["Mg", 0.8716, 0.3205, 0.6569], ["O", 0.3281, 0.1705, 0.9645], ["O", 0.5055, 0.5454, 0.8172], ["O", 0.7883, 0.5756, 0.7183], ["O", 0.1849, 0.3982, 0.6289], ["O", 0.5146, 0.4945, 0.967], ["O", 0.9528, 0.2131, 0.6761], ["O", 0.1233, 0.1554, 0.7865], ["Si", 0.5326, 0.8058, 0.8879], ["Si", 0.5303, 0.5756, 0.7831], ["O", 0.2594, 0.9815, 0.8755], ["O", 0.4932, 0.644, 0.8778], ["Si", 0.9967, 0.0987, 0.6638], ["O", 0.9932, 0.0001, 0.9647], ["O", 0.8937, 0.438, 0.6911], ["O", 0.4979, 0.9972, 0.9653], ["O", 0.3904, 0.5429, 0.6678], ["Mg", 0.6621, 0.9389, 0.7865], ["O", 0.6563, 0.3336, 0.6267], ["Si", 0.7244, 0.4476, 0.7911], ["O", 0.1039, 0.7311, 0.8383], ["Si", 0.1177, 0.5783, 0.7548], ["O", 0.0206, 0.1459, 0.7327], ["O", 0.8069, 0.6689, 0.9647], ["O", 0.5731, 0.0074, 0.7583], ["Si", 0.2732, 0.5491, 0.6481], ["O", 0.2927, 0.196, 0.73], ["O", 0.1593, 0.8084, 0.6294], ["Mg", 0.998, 0.8209, 0.9437], ["O", 0.647, 0.7825, 0.9636], ["O", 0.5833, 0.1792, 0.8601], ["O", 0.6159, 0.7421, 0.774], ["O", 0.5498, 0.2246, 0.6761], ["O", 0.9239, 0.8999, 0.7595], ["Si", 0.938, 0.5951, 0.7056], ["O", 0.8488, 0.1724, 0.8716], ["Si", 0.9865, 0.1434, 0.9515], ["Si", 0.3007, 0.6276, 0.9287], ["O", 0.9575, 0.1146, 0.9179], ["O", 0.3738, 0.4747, 0.7676], ["O", 0.8267, 0.3948, 0.9136], ["O", 0.3465, 0.2631, 0.8265], ["O", 0.056, 0.6516, 0.7317], ["Si", 0.2214, 0.9094, 0.8439], ["O", 0.5439, 0.4445, 0.8669], ["O", 0.1334, 0.6295, 0.7885], ["O", 0.3548, 0.6805, 0.625], ["O", 0.5214, 0.8955, 0.8615], ["O", 0.4084, 0.7803, 0.9124], ["Si", 0.3595, 0.1058, 0.7451], ["O", 0.882, 0.9281, 0.6702], ["O", 0.5195, 0.1956, 0.9194], ["O", 0.7162, 0.1273, 0.9226], ["O", 0.0235, 0.0775, 0.6289], ["O", 0.0303, 0.4084, 0.7526], ["O", 0.3101, 0.6561, 0.9636], ["Mg", 0.7802, 0.7105, 0.7487], ["Si", 0.5399, 0.0316, 0.842], ["Si", 0.5012, 0.4087, 0.8336], ["O", 0.3166, 0.9575, 0.7303], ["Mg", 0.7992, 0.3204, 0.8657], ["O", 0.1404, 0.2892, 0.9631], ["Si", 0.0199, 0.5974, 0.8155], ["Mg", 0.8537, 0.2418, 0.8056], ["O", 0.5349, 0.2272, 0.741], ["Si", 0.6517, 0.1779, 0.7519], ["Mg", 0.4226, 0.188, 0.8825]]}, "structure_after_r2scan": {"lattice_angstrom": [[9.228, 5.328, 0.0], [-9.228, 5.328, 0.0], [0.0, 0.0, 46.21]], "sites_fractional": [["Si", 0.9986, 0.5054, 0.593], ["Si", 0.1673, 0.8329, 0.5947], ["Si", 0.0057, 0.0163, 0.5954], ["Si", 0.168, 0.3457, 0.594], ["Si", 0.3412, 0.6763, 0.5912], ["Si", 0.3365, 0.1718, 0.5943], ["Si", 0.502, 0.5041, 0.585], ["Si", 0.6712, 0.8416, 0.5937], ["Si", 0.5035, 0.012, 0.5941], ["Si", 0.6699, 0.3382, 0.5921], ["Si", 0.8356, 0.6766, 0.5942], ["Si", 0.8316, 0.1725, 0.5933], ["C", 0.1688, 0.6694, 0.5795], ["C", 0.3313, 0.0021, 0.5805], ["C", 0.1726, 0.1784, 0.5811], ["C", 0.3358, 0.5058, 0.5783], ["C", 0.506, 0.8445, 0.5802], ["C", 0.5015, 0.337, 0.5787], ["C", 0.6686, 0.6727, 0.5793], ["C", 0.8366, 0.006, 0.5799], ["C", 0.6672, 0.1725, 0.5781], ["C", 0.8342, 0.5086, 0.58], ["C", 0.0038, 0.8428, 0.5816], ["C", 0.0012, 0.3401, 0.5796], ["Si", 0.1667, 0.6672, 0.5387], ["Si", 0.3321, 0.9996, 0.5393], ["Si", 0.1673, 0.1683, 0.5394], ["Si", 0.3327, 0.5, 0.5374], ["Si", 0.5018, 0.8368, 0.5389], ["Si", 0.4998, 0.3328, 0.5376], ["Si", 0.6677, 0.668, 0.5378], ["Si", 0.8339, 0.0011, 0.5392], ["Si", 0.6668, 0.1671, 0.5384], ["Si", 0.8337, 0.5013, 0.5388], ["Si", 0.0012, 0.8355, 0.5397], ["Si", 0.9999, 0.3341, 0.5389], ["C", 0.1667, 0.5, 0.525], ["C", 0.3333, 0.8333, 0.525], ["C", 0.1667, 1.0, 0.525], ["C", 0.3333, 0.3333, 0.525], ["C", 0.5, 0.6667, 0.525], ["C", 0.5, 0.1667, 0.525], ["C", 0.6667, 0.5, 0.525], ["C", 0.8333, 0.8333, 0.525], ["C", 0.6667, 1.0, 0.525], ["C", 0.8333, 0.3333, 0.525], ["C", 0.0, 0.6667, 0.525], ["C", 0.0, 0.1667, 0.525], ["Si", 0.1667, 0.5, 0.4841], ["Si", 0.3333, 0.8333, 0.4841], ["Si", 0.1667, 1.0, 0.4841], ["Si", 0.3333, 0.3333, 0.4841], ["Si", 0.5, 0.6667, 0.4841], ["Si", 0.5, 0.1667, 0.4841], ["Si", 0.6667, 0.5, 0.4841], ["Si", 0.8333, 0.8333, 0.4841], ["Si", 0.6667, 1.0, 0.4841], ["Si", 0.8333, 0.3333, 0.4841], ["Si", 0.0, 0.6667, 0.4841], ["Si", 0.0, 0.1667, 0.4841], ["C", 0.1667, 0.6667, 0.4704], ["C", 0.3333, 0.0, 0.4704], ["C", 0.1667, 0.1667, 0.4704], ["C", 0.3333, 0.5, 0.4704], ["C", 0.5, 0.8333, 0.4704], ["C", 0.5, 0.3333, 0.4704], ["C", 0.6667, 0.6667, 0.4704], ["C", 0.8333, 0.0, 0.4704], ["C", 0.6667, 0.1667, 0.4704], ["C", 0.8333, 0.5, 0.4704], ["C", 0.0, 0.8333, 0.4704], ["C", 0.0, 0.3333, 0.4704], ["Si", 0.1667, 0.6667, 0.4296], ["Si", 0.3333, 0.0, 0.4296], ["Si", 0.1667, 0.1667, 0.4296], ["Si", 0.3333, 0.5, 0.4296], ["Si", 0.5, 0.8333, 0.4296], ["Si", 0.5, 0.3333, 0.4296], ["Si", 0.6667, 0.6667, 0.4296], ["Si", 0.8333, 0.0, 0.4296], ["Si", 0.6667, 0.1667, 0.4296], ["Si", 0.8333, 0.5, 0.4296], ["Si", 0.0, 0.8333, 0.4296], ["Si", 0.0, 0.3333, 0.4296], ["C", 1.0, 0.5, 0.4161], ["C", 0.1667, 0.8333, 0.4161], ["C", 0.0, 0.0, 0.4161], ["C", 0.1667, 0.3333, 0.4161], ["C", 0.3333, 0.6667, 0.4161], ["C", 0.3333, 0.1667, 0.4161], ["C", 0.5, 0.5, 0.4161], ["C", 0.6667, 0.8333, 0.4161], ["C", 0.5, 1.0, 0.4161], ["C", 0.6667, 0.3333, 0.4161], ["C", 0.8333, 0.6667, 0.4161], ["C", 0.8333, 0.1667, 0.4161], ["Si", 1.0, 0.5, 0.3751], ["Si", 0.1667, 0.8333, 0.3751], ["Si", 0.0, 0.0, 0.3751], ["Si", 0.1667, 0.3333, 0.3751], ["Si", 0.3333, 0.6667, 0.3751], ["Si", 0.3333, 0.1667, 0.3751], ["Si", 0.5, 0.5, 0.3751], ["Si", 0.6667, 0.8333, 0.3751], ["Si", 0.5, 1.0, 0.3751], ["Si", 0.6667, 0.3333, 0.3751], ["Si", 0.8333, 0.6667, 0.3751], ["Si", 0.8333, 0.1667, 0.3751], ["C", 0.1667, 0.6667, 0.3614], ["C", 0.3333, 0.0, 0.3614], ["C", 0.1667, 0.1667, 0.3614], ["C", 0.3333, 0.5, 0.3614], ["C", 0.5, 0.8333, 0.3614], ["C", 0.5, 0.3333, 0.3614], ["C", 0.6667, 0.6667, 0.3614], ["C", 0.8333, 0.0, 0.3614], ["C", 0.6667, 0.1667, 0.3614], ["C", 0.8333, 0.5, 0.3614], ["C", 0.0, 0.8333, 0.3614], ["C", 0.0, 0.3333, 0.3614], ["H", 0.1667, 0.6667, 0.3383], ["H", 0.3333, 0.0, 0.3383], ["H", 0.1667, 0.1667, 0.3383], ["H", 0.3333, 0.5, 0.3383], ["H", 0.5, 0.8333, 0.3383], ["H", 0.5, 0.3333, 0.3383], ["H", 0.6667, 0.6667, 0.3383], ["H", 0.8333, 0.0, 0.3383], ["H", 0.6667, 0.1667, 0.3383], ["H", 0.8333, 0.5, 0.3383], ["H", 0.0, 0.8333, 0.3383], ["H", 0.0, 0.3333, 0.3383], ["Si", 0.9958, 0.4983, 0.9982], ["Si", 0.1699, 0.8348, 0.9985], ["Si", 0.996, 0.9922, 0.0015], ["Si", 0.1593, 0.3222, 0.0001], ["Si", 0.3271, 0.6602, 0.9983], ["Si", 0.3308, 0.1602, 0.9997], ["Si", 0.4987, 0.4903, 0.0028], ["Si", 0.658, 0.8192, 0.9992], ["Si", 0.4986, 0.9934, 0.9995], ["Si", 0.6668, 0.3218, 0.9986], ["Si", 0.8264, 0.6594, 0.0012], ["Si", 0.8321, 0.1596, 0.0017], ["C", 0.1636, 0.6637, 0.0123], ["C", 0.3328, 0.9967, 0.014], ["C", 0.1628, 0.1599, 0.0141], ["C", 0.3285, 0.4918, 0.0121], ["C", 0.4957, 0.8242, 0.0128], ["C", 0.4998, 0.3246, 0.0136], ["C", 0.6627, 0.6597, 0.0152], ["C", 0.8271, 0.989, 0.0136], ["C", 0.6665, 0.1598, 0.0139], ["C", 0.829, 0.494, 0.0128], ["C", 0.9971, 0.8264, 0.0128], ["C", 0.9987, 0.3321, 0.0132], ["Si", 0.1663, 0.6667, 0.0536], ["Si", 0.3332, 0.9994, 0.0542], ["Si", 0.1661, 0.1655, 0.0547], ["Si", 0.3317, 0.4985, 0.054], ["Si", 0.4991, 0.8316, 0.0538], ["Si", 0.5005, 0.3311, 0.0544], ["Si", 0.6662, 0.6659, 0.0552], ["Si", 0.8312, 0.9973, 0.0545], ["Si", 0.6664, 0.1656, 0.0544], ["Si", 0.8323, 0.4987, 0.0541], ["Si", 0.9999, 0.8321, 0.0543], ["Si", 0.0002, 0.3341, 0.0542], ["C", 0.1667, 0.5, 0.068], ["C", 0.3333, 0.8333, 0.068], ["C", 0.1667, 1.0, 0.068], ["C", 0.3333, 0.3333, 0.068], ["C", 0.5, 0.6667, 0.068], ["C", 0.5, 0.1667, 0.068], ["C", 0.6667, 0.5, 0.068], ["C", 0.8333, 0.8333, 0.068], ["C", 0.6667, 1.0, 0.068], ["C", 0.8333, 0.3333, 0.068], ["C", 0.0, 0.6667, 0.068], ["C", 0.0, 0.1667, 0.068], ["Si", 0.1667, 0.5, 0.109], ["Si", 0.3333, 0.8333, 0.109], ["Si", 0.1667, 1.0, 0.109], ["Si", 0.3333, 0.3333, 0.109], ["Si", 0.5, 0.6667, 0.109], ["Si", 0.5, 0.1667, 0.109], ["Si", 0.6667, 0.5, 0.109], ["Si", 0.8333, 0.8333, 0.109], ["Si", 0.6667, 1.0, 0.109], ["Si", 0.8333, 0.3333, 0.109], ["Si", 0.0, 0.6667, 0.109], ["Si", 0.0, 0.1667, 0.109], ["C", 0.1667, 0.6667, 0.1226], ["C", 0.3333, 0.0, 0.1226], ["C", 0.1667, 0.1667, 0.1226], ["C", 0.3333, 0.5, 0.1226], ["C", 0.5, 0.8333, 0.1226], ["C", 0.5, 0.3333, 0.1226], ["C", 0.6667, 0.6667, 0.1226], ["C", 0.8333, 0.0, 0.1226], ["C", 0.6667, 0.1667, 0.1226], ["C", 0.8333, 0.5, 0.1226], ["C", 0.0, 0.8333, 0.1226], ["C", 0.0, 0.3333, 0.1226], ["Si", 0.1667, 0.6667, 0.1635], ["Si", 0.3333, 0.0, 0.1635], ["Si", 0.1667, 0.1667, 0.1635], ["Si", 0.3333, 0.5, 0.1635], ["Si", 0.5, 0.8333, 0.1635], ["Si", 0.5, 0.3333, 0.1635], ["Si", 0.6667, 0.6667, 0.1635], ["Si", 0.8333, 0.0, 0.1635], ["Si", 0.6667, 0.1667, 0.1635], ["Si", 0.8333, 0.5, 0.1635], ["Si", 0.0, 0.8333, 0.1635], ["Si", 0.0, 0.3333, 0.1635], ["C", 1.0, 0.5, 0.177], ["C", 0.1667, 0.8333, 0.177], ["C", 0.0, 0.0, 0.177], ["C", 0.1667, 0.3333, 0.177], ["C", 0.3333, 0.6667, 0.177], ["C", 0.3333, 0.1667, 0.177], ["C", 0.5, 0.5, 0.177], ["C", 0.6667, 0.8333, 0.177], ["C", 0.5, 1.0, 0.177], ["C", 0.6667, 0.3333, 0.177], ["C", 0.8333, 0.6667, 0.177], ["C", 0.8333, 0.1667, 0.177], ["Si", 1.0, 0.5, 0.2179], ["Si", 0.1667, 0.8333, 0.2179], ["Si", 0.0, 0.0, 0.2179], ["Si", 0.1667, 0.3333, 0.2179], ["Si", 0.3333, 0.6667, 0.2179], ["Si", 0.3333, 0.1667, 0.2179], ["Si", 0.5, 0.5, 0.2179], ["Si", 0.6667, 0.8333, 0.2179], ["Si", 0.5, 1.0, 0.2179], ["Si", 0.6667, 0.3333, 0.2179], ["Si", 0.8333, 0.6667, 0.2179], ["Si", 0.8333, 0.1667, 0.2179], ["C", 0.1667, 0.6667, 0.2316], ["C", 0.3333, 0.0, 0.2316], ["C", 0.1667, 0.1667, 0.2316], ["C", 0.3333, 0.5, 0.2316], ["C", 0.5, 0.8333, 0.2316], ["C", 0.5, 0.3333, 0.2316], ["C", 0.6667, 0.6667, 0.2316], ["C", 0.8333, 0.0, 0.2316], ["C", 0.6667, 0.1667, 0.2316], ["C", 0.8333, 0.5, 0.2316], ["C", 0.0, 0.8333, 0.2316], ["C", 0.0, 0.3333, 0.2316], ["H", 0.1667, 0.6667, 0.2548], ["H", 0.3333, 0.0, 0.2548], ["H", 0.1667, 0.1667, 0.2548], ["H", 0.3333, 0.5, 0.2548], ["H", 0.5, 0.8333, 0.2548], ["H", 0.5, 0.3333, 0.2548], ["H", 0.6667, 0.6667, 0.2548], ["H", 0.8333, 0.0, 0.2548], ["H", 0.6667, 0.1667, 0.2548], ["H", 0.8333, 0.5, 0.2548], ["H", 0.0, 0.8333, 0.2548], ["H", 0.0, 0.3333, 0.2548], ["O", 0.8249, 0.1794, 0.627], ["O", 0.6622, 0.0426, 0.8179], ["O", 0.2216, 0.3485, 0.7167], ["Si", 0.0824, 0.6581, 0.6514], ["O", 0.9398, 0.4113, 0.8287], ["O", 0.1327, 0.5374, 0.918], ["Si", 0.7636, 0.7722, 0.651], ["Si", 0.6801, 0.245, 0.9307], ["O", 0.0036, 0.6847, 0.6782], ["Si", 0.514, 0.1868, 0.6437], ["Si", 0.1716, 0.1749, 0.7156], ["O", 0.6835, 0.3093, 0.9637], ["Mg", 0.3671, 0.0215, 0.9434], ["Mg", 0.958, 0.2586, 0.7198], ["O", 0.9827, 0.5012, 0.9633], ["O", 0.7592, 0.1976, 0.7251], ["O", 0.1539, 0.9679, 0.8246], ["Si", 0.6477, 0.6336, 0.9507], ["Si", 0.3411, 0.4813, 0.7366], ["Si", 0.9922, 0.0399, 0.7685], ["O", 0.3685, 0.1845, 0.6291], ["O", 0.6427, 0.478, 0.7722], ["O", 0.9779, 0.6691, 0.9185], ["Mg", 0.3357, 0.3268, 0.9419], ["O", 0.3743, 0.9311, 0.8278], ["Si", 0.2513, 0.1108, 0.8057], ["O", 0.174, 0.8595, 0.9637], ["O", 0.2938, 0.6059, 0.7419], ["O", 0.6818, 0.828, 0.6285], ["O", 0.3703, 0.3141, 0.9014], ["O", 0.3517, 0.092, 0.7819], ["Si", 0.4839, 0.4895, 0.8955], ["O", 0.5074, 0.7808, 0.6959], ["Mg", 0.676, 0.3189, 0.7074], ["O", 0.7381, 0.2756, 0.7793], ["O", 0.8295, 0.6946, 0.6293], ["O", 0.6322, 0.5801, 0.9181], ["O", 0.493, 0.5491, 0.7191], ["O", 0.8869, 0.5662, 0.7944], ["O", 0.1436, 0.1077, 0.6832], ["O", 0.8699, 0.0683, 0.7826], ["O", 0.5042, 0.0395, 0.6288], ["O", 0.6525, 0.6508, 0.6725], ["O", 0.8599, 0.1569, 0.9671], ["O", 0.6497, 0.372, 0.8224], ["Si", 0.9801, 0.5291, 0.9279], ["Si", 0.5134, 0.6395, 0.6894], ["Mg", 0.4361, 0.8346, 0.7295], ["O", 0.1784, 0.5925, 0.6657], ["O", 0.7041, 0.8927, 0.8996], ["O", 0.3664, 0.5106, 0.924], ["Si", 0.802, 0.0715, 0.9001], ["O", 0.9863, 0.516, 0.6289], ["Mg", 0.8987, 0.3112, 0.6575], ["O", 0.3282, 0.1663, 0.9647], ["O", 0.5136, 0.5204, 0.8172], ["O", 0.7971, 0.553, 0.721], ["O", 0.1797, 0.3891, 0.6288], ["O", 0.5163, 0.4907, 0.9672], ["O", 0.9622, 0.1912, 0.6771], ["O", 0.139, 0.1426, 0.7877], ["Si", 0.5358, 0.7916, 0.8881], ["Si", 0.5373, 0.5455, 0.7829], ["O", 0.2571, 0.9563, 0.876], ["O", 0.4975, 0.6307, 0.8776], ["Si", 0.9985, 0.0714, 0.6649], ["O", 0.992, 0.9979, 0.9646], ["O", 0.8948, 0.4151, 0.6913], ["O", 0.4986, 0.9941, 0.9656], ["O", 0.3818, 0.5188, 0.6684], ["Mg", 0.6694, 0.9093, 0.7879], ["O", 0.6524, 0.3275, 0.627], ["Si", 0.7306, 0.4171, 0.7916], ["O", 0.1022, 0.7083, 0.8376], ["Si", 0.1242, 0.5489, 0.755], ["O", 0.0214, 0.1103, 0.7344], ["O", 0.8077, 0.6667, 0.9648], ["O", 0.5845, 0.9782, 0.7589], ["Si", 0.2741, 0.5383, 0.6482], ["O", 0.2905, 0.1548, 0.7312], ["O", 0.1573, 0.7997, 0.63], ["Mg", 0.9973, 0.8147, 0.943], ["O", 0.6458, 0.7775, 0.9637], ["O", 0.5758, 0.1555, 0.8597], ["O", 0.6293, 0.7127, 0.7743], ["O", 0.5434, 0.2122, 0.6767], ["O", 0.9476, 0.8757, 0.7643], ["Si", 0.9418, 0.5712, 0.7063], ["O", 0.844, 0.1602, 0.8709], ["Si", 0.9857, 0.1412, 0.9514], ["Si", 0.3013, 0.6163, 0.9287], ["O", 0.9573, 0.1122, 0.9178], ["O", 0.3797, 0.4442, 0.768], ["O", 0.8272, 0.3855, 0.9145], ["O", 0.3615, 0.2404, 0.8288], ["O", 0.0646, 0.6218, 0.7315], ["Si", 0.2203, 0.8856, 0.8442], ["O", 0.5579, 0.4346, 0.8678], ["O", 0.1418, 0.6064, 0.7883], ["O", 0.36, 0.6707, 0.6256], ["O", 0.5233, 0.8775, 0.8615], ["O", 0.4116, 0.7676, 0.9124], ["Si", 0.3632, 0.0725, 0.7472], ["O", 0.8754, 0.9036, 0.6709], ["O", 0.5181, 0.1866, 0.9193], ["O", 0.7132, 0.1172, 0.9223], ["O", 0.0239, 0.0563, 0.6298], ["O", 0.0349, 0.3787, 0.754], ["O", 0.3096, 0.6486, 0.9635], ["Mg", 0.8082, 0.6834, 0.7546], ["Si", 0.5378, 0.0094, 0.8416], ["Si", 0.5152, 0.3902, 0.8348], ["O", 0.3178, 0.9188, 0.735], ["Mg", 0.789, 0.3043, 0.8635], ["O", 0.1399, 0.286, 0.9631], ["Si", 0.025, 0.5756, 0.8144], ["Mg", 0.8594, 0.2117, 0.8075], ["O", 0.5372, 0.1921, 0.7413], ["Si", 0.6572, 0.1481, 0.7525], ["Mg", 0.4167, 0.1661, 0.882]]}, "definitions": "The barrier for holes is the channel's valence edge less the insulator's, and that for electrons is the insulator's conduction edge less the channel's. By our own rule, the glass's valence edge passes over one filled level for every 20 anions, which in oxides usually puts it 0.2 to 0.7 eV under the highest, and with nitrogen can put it further. Its conduction edge passes over up to as many empty levels that are spread over fewer than ten atoms.", "run_times": ["r²SCAN and HSE06 on the channel's crystal (8 atoms): 8 s on 16 vCPUs (Intel Xeon).", "melt, quench and vibrations of the glass with PET-MAD, 6 runs (119 atoms): 2,478 to 2,575 s each on 4 vCPUs (AMD EPYC).", "r²SCAN relaxation of the glass in the DFT code, 6 runs (119 atoms): 84 to 289 s each on 16 vCPUs (AMD EPYC).", "levels of the glass in the DFT code, once with HSE06 and twice with dielectric-dependent PBE0, 6 runs (119 atoms): 257 to 471 s each on 16 vCPUs (AMD EPYC, Intel Xeon).", "melt and quench of the insulator on the channel with PET-MAD, 10 runs (288 atoms): 910 to 1,775 s each on 16 vCPUs (AMD EPYC, Intel Xeon).", "r²SCAN relaxation of the stack in the DFT code, 10 runs (384 atoms): 166 to 439 s each on 16 vCPUs (AMD EPYC, Intel Xeon)."]}